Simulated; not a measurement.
{"formula": "LuNiC2", "space_group": "Amm2", "property": "relaxed structure and ground state", "method": {"name": "MS2", "program": "VASP 6.6.1", "in_general": "The crystal is relaxed with density functional theory in VASP, a plane-wave PAW code, using MS2, a meta-GGA functional, with spin. DFT starts from a learned potential's guess (PET-MAD or PET-OMat) where that lies near the starting structure, and from the starting structure too where the guess goes far. A few collinear magnetic orders are tried wherever a moment survives, and the relaxation keeps the starting symmetry unless such an order lowers it. All this is at 0 K, for perfectly ordered crystals, without zero-point energy, spin–orbit coupling, a Hubbard U or long-range dispersion forces. VASP gives the energies, forces and stresses, and our own optimiser moves the atoms and the cell, with the stress corrected for the finite cutoff. In our tests, runs on one structure settled in states up to 0.17 eV per atom apart, and volumes were up to 8% too small."}, "structure": {"cell": {"a": 3.447, "b": 4.417, "c": 5.973}, "sites": [["Lu", "2a", 0, 0, 0], ["Ni", "2b", 0.5, 0, 0.3921], ["C", "4e", 0.5, 0.1555, 0.6975]], "relaxed_in": "MS2", "starting_structure": "a calculated one from the Materials Project", "before_relaxation": {"space_group": "Amm2", "cell": {"a": 3.448, "b": 4.457, "c": 5.914}, "sites": [["Lu", "2a", 0, 0, 0], ["Ni", "2b", 0.5, 0, 0.3907], ["C", "4e", 0.5, 0.1541, 0.7007]]}}, "values": {"volume_Å3_per_atom": 11.37, "density_g_per_cm3": 9.41, "formation_energy_eV_per_atom": -0.264, "band_gap_eV": 0.0, "magnetic_order": "none"}, "notes_on_the_results": {"notes": ["Relaxed LuNiC₂: space group Amm2, 4 atoms in the primitive cell, 11.37 Å³ per atom, 9.41 g/cm³", "Neighbours: Lu has 8 C (4 at 2.58 and 4 at 2.59 Å) and 6 Ni (4 at 2.87 and 2 at 2.91 Å). Ni has 4 C (2 at 1.91 and 2 at 1.95 Å) and 6 Lu (4 at 2.87 and 2 at 2.91 Å). C has 1 C at 1.37 Å, 2 Ni at 1.91 and 1.95 Å and 4 Lu (2 at 2.58 and 2 at 2.59 Å). The shortest Lu–Lu distance is 3.45 Å and Ni–Ni 3.45 Å.", "Formation energy: −0.264 eV per atom, from hcp Lu (space group P6_3/mmc), ferromagnetic fcc Ni (space group Fm-3m) and graphite (space group P6_3/mmc).", "Magnetism: no moments. No lower state came from starting with parallel spins.", "Band gap (MS2): none, so it is a metal. The density of states at the Fermi level, averaged over about 0.1 eV, is 0.23 per eV per atom."]}, "run_times": {"this_calculation": ["VASP, MS2 single point, 4 runs (4 atoms, light settings): from 57 s (490 k-points) to 2.0 min (490 k-points, spin-polarised) on 4 vCPUs (AMD EPYC), summing to 6.2 min.", "The learned potential PET-OMat, finite-difference Hessian to precondition DFT's relaxation, 2 runs (4 atoms): 8 to 9 s each on 4 vCPUs.", "VASP, MS2 relaxation, 2 runs (4 atoms): 3.7 min (448 k-points, 4 steps) and 10 min (2,304 k-points, 3 steps) on 16 vCPUs (Intel Xeon).", "VASP, MS2 single point with band energies (4 atoms, 972 k-points, bands at 386 k-points): 3.4 min on 16 vCPUs (Intel Xeon).", "Together these used 5.0 vCPU-hours."]}}